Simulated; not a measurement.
{"formula": "La3Sn7", "space_group": "Cmmm", "property": "orbital make-up of the electronic states", "method": {"name": "r²SCAN, with Löwdin's projections of the states", "program": "our DFT code", "known_error": "In our tests on 61 crystals, our DFT code and VASP agreed within 0.05 eV on a centre and 1 point on a share nine times in ten, but another choice of orbitals often changes a share by 10 to 60% of itself, and typically moves a centre by 0.1 eV, or by 0.3 for an early metal's d and 0.7 for a metal's p."}, "notes": ["Our DFT code projects the states on free atoms' orbitals, made orthogonal by Löwdin's method, and our own script averages over energy, so counts and shares are approximate.", "A shell's centre is the mean energy of the middle 80% of its filled states, over all its element's atoms, and its marks are the means around their 10% and 90% points. Its count includes its share of the bonds, so a formally empty shell has one too.", "Energies are from the Fermi level, and states are counted down to −12 eV, or −17 for La 5d, Sn 5s and Sn 5p. A shell may have gaps between its marks, so its centre is a mean and needn't be a level. Weight in a distant band can pull a mark far out, and the centre too.", "Densities of states are of both spins, and are converged to about 5%, except beside narrow peaks and in dips. Those at the Fermi level are averaged over about 0.1 eV, so beside a steep edge they take in its tail.", "The rest of the states lies in shells that aren't named, such as most elements' outer s, or in no orbital, as between the atoms. Most metals' empty p shells aren't projected on, so their neighbours' counts and shares take in part of that weight.", "The d shell of La is wide enough to take in part of the neighbours' states, so its weight in the filled states and at the Fermi level can be too high.", "The f shell of La is empty in the free atom, so its count is mixed in from other states, and its weight in the filled states and at the Fermi level depends much on the projection.", "These states are calculated without spin–orbit coupling, which would split Sn 5p."], "values": {"filled_shells": {"La 5d": {"electrons_per_atom": 2.3, "centre_eV": -2.36, "lower_mark_eV": -7.1, "upper_mark_eV": -0.5}, "La 4f": {"electrons_per_atom": 0.2, "centre_eV": -1.19, "lower_mark_eV": -4.5, "upper_mark_eV": -0.2}, "Sn 5s": {"electrons_per_atom": 1.5, "centre_eV": -6.96, "lower_mark_eV": -9.0, "upper_mark_eV": -3.2}, "Sn 5p": {"electrons_per_atom": 2.5, "centre_eV": -2.28, "lower_mark_eV": -6.2, "upper_mark_eV": -0.6}}, "states_at_the_fermi_level_per_eV_per_atom": 0.45, "mean_states_per_eV_per_atom_in_ranges_from_the_fermi_level": {"−1.5 to 0 eV": 0.64, "−0.3 to 0 eV": 0.56, "0 to 0.3 eV": 0.4, "0 to 1.5 eV": 0.55}, "shares_at_the_fermi_level_percent": {"Sn 5p": 55, "La 5d": 26, "La 4f": 8, "Sn 5s": 8, "the rest": 3}, "states_at_the_fermi_level_per_eV_per_atom_of_its_element": {"La 5d": 0.4, "La 4f": 0.11, "Sn 5s": 0.049, "Sn 5p": 0.35}}, "structure": {"cell": {"a": 4.581, "b": 26.848, "c": 4.693}, "sites": [["La", "2a", 0, 0, 0], ["La", "4i", 0, 0.1831, 0], ["Sn", "2c", 0.5, 0, 0.5], ["Sn", "4i", 0, 0.4072, 0], ["Sn", "4j", 0, 0.0939, 0.5], ["Sn", "4j", 0, 0.2858, 0.5]], "relaxed_in": "r²SCAN", "starting_structure": "a measured one from the Crystallography Open Database"}, "ground_state": {"method": "r²SCAN", "program": "our DFT code", "energy_above_hull_meV_per_atom": 1, "magnetic_order": "none"}, "notes_on_the_results": {"notes": ["Within 1.5 eV of the Fermi level the density of states, per eV and atom and averaged over about 0.1 eV, is highest (1.02) at −1.30 eV. It stays above half of that from −2.73 to −0.58 eV. Within 1.5 eV of the Fermi level it is lowest (0.39) at +0.25 eV."]}, "run_times": {"this_property": ["Our DFT code, r²SCAN single point with density of states (10 atoms, 8×8×8 k-mesh, 3,150-point k-mesh for the density of states): 2.1 min on 16 vCPUs (Intel Xeon)."]}}